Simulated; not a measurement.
{"material": "amorphous SiO₂/largely crystalline HfO₂ with an oxide layer of 50% Sr and 50% Y", "family": "dipole layers between amorphous silica and largely crystalline hafnia", "design": {"dopant": "Sr", "codopant": "Y", "share": 50}, "added_cations_1e14_per_cm2": {"Sr": 3.63, "Y": 3.63}, "method": "Learned potentials made this structure. NEP89 quenched the two films, and PET-MAD relaxed them, and then, with every mass set to 25 u, melted the middle of the stack at 5000 K, held it at 3200 K for 4.5 ps, cooled it to 1400 K in 9 ps and then to 100 K, and relaxed it. r²SCAN at 500 eV (PAW, Γ point, dipole correction) then relaxed it for up to 12 steps, towards 0.12 eV/Å. Atoms tagged 0 stayed where the potentials put them, and those tagged 2 moved as one body. The undoped stacks' and crystalline oxides' values were calculated beforehand in the DFT code, with the same PAW files. A threshold shift is the vacuum step of a blank, which is the same stack with a layer of HfO₂, less this stack's.", "check_against_measurements": "This method missed its check: for six elements, differences between mean shifts were 0.32 V off, where 0.25 was allowed and predicting no change gives 0.44. That supports a large change's direction, and not its size. The other quantities are unchecked. Measured with Sr alone, in other stacks: the most negative of five caps of unknown dose (Kirsch et al., Applied Physics Letters, 2008), whose shifts were 0.25 to 0.6 V in size (Sivasubramani et al., VLSI Symposium 2007). Measured with Y alone, in other stacks: −0.14 V for 0.1 nm of its oxide, and −0.22 V for 0.7 nm (Zheng et al., IEEE Transactions on Electron Devices, 2022).", "limits": "There is no silicon channel, gate metal or fixed charge, and the layer was put at the interface by hand. The potentials have no explicit long-range electrostatics. PET-MAD's energies favour large dipoles more than r²SCAN's do, so it probably exaggerates differences between layers. The slab's free faces can set its gap. The melt's height is fixed by an assumed volume for each oxide, which the added thickness mostly repeats.", "note": "This is one small glass. Its step scatters from glass to glass by 0.6 to 1.2 V, depending on the layer, so only the mean of many is a prediction. A state's shares are as the DFT code divides it among the atoms, and another division would give other shares.", "zero_of_the_shifts": "The blank only adds HfO₂ to HfO₂, which should shift nothing, yet its vacuum step lies 0.26 ± 0.05 V from that of the stack with no layer, for an unknown cause. So the zero of these shifts is unsure by about that much, and those from the blank were mostly more negative than the measured ones.", "threshold_shift_of_all_cells_V": {"mean": -0.611, "standard_error": 0.078, "cells": 128, "mean_from_the_stack_with_no_layer": -0.346}, "r2SCAN": {"vacuum_step_hafnia_less_silica_eV": -0.397, "slab_gap_eV": 4.383, "highest_filled_state_shares": {"O": 0.95, "Si": 0.0, "Hf": 0.04, "Y": 0.0, "Sr": 0.0}, "lowest_empty_state_shares": {"O": 0.47, "Si": 0.07, "Hf": 0.44, "Y": 0.01, "Sr": 0.01}, "threshold_shift_V": -1.222, "largest_force_left_eV_per_angstrom": 0.106, "dopants": {"Sr": {"effective_coordination_number": 5.26, "oxygen_bond_angstrom": 2.527, "share_of_its_oxygens_on_Si": 0.32, "share_of_its_oxygens_on_Hf": 0.73}, "Y": {"effective_coordination_number": 4.88, "oxygen_bond_angstrom": 2.262, "share_of_its_oxygens_on_Si": 0.59, "share_of_its_oxygens_on_Hf": 0.55}}, "Si_O_Si_bridges": 39, "oxygens_on_one_Si": 18, "O_O_bonds": 0}, "structure_from_the_learned_potentials": {"cell_angstrom": [10.5, 10.5, 30.0], "elements": "O O O O O O Si Si O Si Si O Si Si O O O Si O O O O O Si O Si O O O O O O Si O O Si Si Si O Si O O O O Si O O O Si O O Si Si Si O Si O O O Si O Si O O O Si O O O Si O O O Hf O Hf O O Hf O O O O O Hf Hf O O O O O O Hf O Hf O O O O Hf O O O O O O Hf Hf Hf Hf O O Hf O O O Hf Hf O O O Hf O O O Hf Hf Hf O Hf O O O Hf Hf O O Hf O O O O O Hf Y Sr Y O Sr O O Sr Y Sr O O O O O O O Y", "tags": "010010110101110000001111100001100101110110010101000011100010001111111111211221122212122212112112111122211112121122222122212122222121121112112111111111111111111111", "positions_angstrom": [[6.141, 8.973, 7.753], [4.442, 4.531, 11.13], [9.391, 1.949, 9.513], [10.166, 5.298, 6.707], [0.81, 7.709, 10.297], [6.963, 2.756, 8.865], [8.355, 3.19, 9.612], [4.133, 2.358, 15.877], [1.742, 6.793, 5.935], [4.455, 8.729, 10.925], [8.683, 5.002, 7.313], [8.785, 0.751, 11.581], [2.526, 4.363, 14.489], [6.783, 8.878, 12.819], [5.403, 3.307, 6.908], [3.148, 7.397, 8.111], [1.824, 9.548, 8.436], [3.17, 6.574, 6.707], [3.683, 3.306, 8.885], [4.172, 9.455, 9.502], [3.231, 8.914, 12.006], [6.289, 2.501, 13.111], [2.415, 6.526, 18.465], [3.179, 3.687, 10.399], [4.343, 7.082, 10.682], [0.199, 6.823, 6.457], [8.494, 9.266, 7.029], [4.538, 7.1, 5.978], [6.724, 8.22, 5.458], [0.335, 2.3, 11.773], [2.908, 2.348, 11.283], [7.877, 6.436, 7.092], [0.592, 8.653, 9.023], [1.967, 4.717, 10.425], [10.077, 9.801, 9.506], [9.024, 0.416, 9.996], [2.44, 9.526, 13.327], [8.604, 2.968, 15.077], [7.638, 0.006, 9.267], [2.91, 7.776, 17.462], [6.686, 10.294, 13.793], [3.407, 5.007, 6.958], [8.854, 4.558, 8.886], [1.235, 8.473, 13.571], [5.357, 8.448, 6.396], [1.902, 3.162, 13.613], [4.016, 9.436, 6.738], [5.232, 2.778, 16.98], [8.147, 7.855, 6.247], [7.968, 3.675, 6.627], [6.979, 1.038, 6.92], [7.304, 10.127, 7.74], [6.346, 1.366, 14.177], [5.306, 5.735, 10.381], [7.412, 1.858, 15.439], [4.506, 4.257, 7.874], [0.11, 7.644, 7.859], [5.345, 5.358, 8.788], [5.839, 9.239, 11.502], [3.329, 9.028, 8.186], [9.567, 7.525, 5.479], [6.842, 2.643, 7.255], [8.412, 3.444, 11.215], [4.92, 1.191, 14.98], [5.928, 7.846, 13.76], [9.245, 2.267, 12.047], [6.68, 5.869, 11.128], [1.928, 0.546, 12.991], [2.69, 5.777, 13.675], [1.782, 2.07, 12.427], [8.212, 8.418, 12.388], [2.721, 1.764, 16.282], [10.332, 3.659, 24.541], [8.342, 9.272, 17.206], [1.055, 8.147, 20.001], [10.331, 10.35, 23.015], [5.081, 9.232, 22.728], [6.99, 5.057, 20.843], [5.044, 1.68, 20.425], [5.08, 6.51, 22.529], [5.082, 3.98, 22.719], [6.829, 3.66, 24.538], [7.475, 7.61, 16.418], [8.581, 9.235, 22.722], [5.294, 5.228, 19.794], [6.831, 5.098, 23.009], [10.333, 6.466, 24.48], [10.329, 1.216, 24.492], [0.782, 3.897, 18.178], [1.58, 9.23, 22.724], [10.119, 5.067, 20.866], [3.11, 1.075, 20.456], [1.58, 7.758, 24.112], [3.376, 9.097, 20.771], [8.604, 4.234, 19.813], [8.582, 3.985, 22.726], [3.238, 9.572, 14.731], [4.483, 3.4, 19.722], [5.353, 0.649, 18.762], [0.798, 6.722, 14.496], [5.089, 1.259, 22.531], [8.581, 6.512, 22.526], [3.328, 8.906, 24.542], [6.471, 5.4, 18.195], [10.276, 10.361, 20.822], [10.076, 9.701, 16.425], [10.143, 2.255, 17.852], [1.581, 2.511, 24.117], [0.727, 5.702, 17.423], [5.08, 7.759, 24.115], [7.833, 8.75, 19.076], [9.714, 2.516, 19.99], [10.333, 5.096, 23.009], [3.332, 6.463, 24.484], [1.585, 6.507, 22.526], [10.329, 8.907, 24.539], [3.331, 10.344, 23.014], [6.754, 1.754, 17.692], [6.83, 6.466, 24.483], [6.831, 8.908, 24.541], [8.582, 1.264, 22.531], [1.724, 10.113, 19.88], [1.583, 3.978, 22.722], [6.725, 10.468, 20.919], [3.332, 3.657, 24.539], [3.332, 5.096, 23.009], [8.58, 7.762, 24.111], [5.082, 2.512, 24.113], [3.334, 1.215, 24.484], [8.528, 0.849, 20.354], [1.577, 1.258, 22.534], [4.661, 7.124, 19.742], [3.27, 5.266, 20.923], [6.831, 10.35, 23.016], [2.707, 7.198, 20.561], [8.619, 0.759, 18.285], [9.013, 2.648, 13.563], [8.581, 2.512, 24.118], [7.905, 4.446, 15.236], [6.676, 10.28, 16.798], [6.835, 1.217, 24.491], [2.551, 9.266, 18.082], [9.919, 2.558, 15.914], [7.952, 5.738, 16.874], [5.631, 9.029, 19.372], [1.842, 3.242, 20.318], [5.337, 9.059, 15.439], [1.81, 7.512, 16.289], [8.994, 6.669, 11.13], [8.319, 3.42, 17.839], [0.166, 6.077, 12.788], [9.342, 7.551, 20.504], [2.026, 6.492, 11.564], [5.985, 4.809, 13.347], [1.518, 4.909, 15.65], [9.318, 5.85, 18.44], [4.458, 7.906, 17.083], [7.071, 2.377, 19.844], [3.97, 3.79, 14.997], [9.916, 6.314, 15.976], [1.022, 0.882, 18.39], [1.622, 10.357, 16.355]]}, "structure_after_r2SCAN": {"cell_angstrom": [10.5, 10.5, 30.0], "elements": "O O O O O O Si Si O Si Si O Si Si O O O Si O O O O O Si O Si O O O O O O Si O O Si Si Si O Si O O O O Si O O O Si O O Si Si Si O Si O O O Si O Si O O O Si O O O Si O O O Hf O Hf O O Hf O O O O O Hf Hf O O O O O O Hf O Hf O O O O Hf O O O O O O Hf Hf Hf Hf O O Hf O O O Hf Hf O O O Hf O O O Hf Hf Hf O Hf O O O Hf Hf O O Hf O O O O O Hf Y Sr Y O Sr O O Sr Y Sr O O O O O O O Y", "tags": "010010110101110000001111100001100101110110010101000011100010001111111111211221122212122212112112111122211112121122222122212122222121121112112111111111111111111111", "positions_angstrom": [[6.141, 8.973, 7.753], [4.524, 4.475, 11.126], [9.391, 1.949, 9.513], [10.166, 5.298, 6.707], [0.846, 7.698, 10.283], [6.963, 2.756, 8.865], [8.358, 3.187, 9.621], [4.309, 2.207, 15.797], [1.742, 6.793, 5.935], [4.548, 8.688, 10.887], [8.683, 5.002, 7.313], [8.817, 0.731, 11.576], [2.653, 4.21, 14.454], [6.894, 8.758, 12.743], [5.403, 3.307, 6.908], [3.148, 7.397, 8.111], [1.824, 9.548, 8.436], [3.17, 6.574, 6.707], [3.683, 3.306, 8.885], [4.172, 9.455, 9.502], [3.342, 8.848, 11.978], [6.518, 2.33, 13.039], [2.572, 6.365, 18.413], [3.226, 3.671, 10.418], [4.439, 7.049, 10.647], [0.199, 6.823, 6.457], [8.494, 9.266, 7.029], [4.538, 7.1, 5.978], [6.724, 8.22, 5.458], [0.424, 2.206, 11.696], [2.982, 2.303, 11.265], [7.877, 6.436, 7.092], [0.592, 8.653, 9.023], [2.039, 4.726, 10.477], [10.077, 9.801, 9.506], [9.028, 0.409, 9.992], [2.543, 9.431, 13.299], [8.774, 2.806, 15.074], [7.638, 0.006, 9.267], [3.049, 7.625, 17.423], [6.857, 10.135, 13.749], [3.407, 5.007, 6.958], [8.854, 4.558, 8.886], [1.398, 8.306, 13.506], [5.357, 8.448, 6.396], [1.971, 3.018, 13.609], [4.016, 9.436, 6.738], [5.41, 2.63, 16.896], [8.147, 7.855, 6.247], [7.968, 3.675, 6.627], [6.979, 1.038, 6.92], [7.304, 10.127, 7.74], [6.539, 1.207, 14.119], [5.369, 5.691, 10.384], [7.597, 1.668, 15.385], [4.506, 4.257, 7.874], [0.11, 7.644, 7.859], [5.345, 5.358, 8.788], [5.946, 9.184, 11.44], [3.329, 9.028, 8.186], [9.567, 7.525, 5.479], [6.842, 2.643, 7.255], [8.485, 3.432, 11.226], [5.099, 1.058, 14.891], [6.025, 7.728, 13.668], [9.341, 2.227, 12.023], [6.771, 5.774, 11.087], [1.995, 0.432, 12.933], [2.793, 5.627, 13.642], [1.856, 1.966, 12.39], [8.318, 8.317, 12.282], [2.914, 1.591, 16.213], [10.442, 3.523, 24.525], [8.472, 9.097, 17.154], [1.177, 7.955, 19.963], [10.44, 10.213, 22.999], [5.19, 9.095, 22.712], [7.099, 4.898, 20.831], [5.171, 1.482, 20.4], [5.19, 6.373, 22.513], [5.191, 3.843, 22.703], [6.938, 3.524, 24.522], [7.614, 7.431, 16.361], [8.69, 9.098, 22.707], [5.414, 5.044, 19.77], [6.94, 4.962, 22.993], [10.443, 6.329, 24.465], [10.438, 1.08, 24.476], [0.924, 3.723, 18.179], [1.689, 9.093, 22.708], [10.22, 4.915, 20.844], [3.244, 0.868, 20.469], [1.689, 7.621, 24.096], [3.489, 8.902, 20.749], [8.707, 4.081, 19.799], [8.691, 3.848, 22.71], [3.355, 9.484, 14.692], [4.623, 3.204, 19.699], [5.465, 0.493, 18.705], [0.934, 6.566, 14.506], [5.198, 1.122, 22.515], [8.69, 6.375, 22.51], [3.437, 8.769, 24.527], [6.637, 5.213, 18.2], [10.389, 10.191, 20.795], [10.236, 9.502, 16.418], [10.27, 2.084, 17.866], [1.69, 2.374, 24.101], [0.878, 5.516, 17.428], [5.19, 7.622, 24.099], [7.944, 8.551, 19.01], [9.821, 2.356, 19.97], [10.442, 4.96, 22.993], [3.441, 6.326, 24.468], [1.695, 6.37, 22.51], [10.438, 8.77, 24.524], [3.44, 10.207, 22.998], [6.89, 1.584, 17.668], [6.939, 6.33, 24.468], [6.94, 8.771, 24.525], [8.691, 1.128, 22.516], [1.839, 9.92, 19.872], [1.692, 3.841, 22.706], [6.829, 10.308, 20.878], [3.441, 3.52, 24.524], [3.441, 4.959, 22.994], [8.689, 7.625, 24.095], [5.192, 2.376, 24.098], [3.443, 1.078, 24.468], [8.642, 0.692, 20.344], [1.686, 1.121, 22.518], [4.802, 6.945, 19.702], [3.387, 5.083, 20.892], [6.94, 10.213, 23.0], [2.845, 7.019, 20.526], [8.742, 0.57, 18.261], [9.219, 2.602, 13.551], [8.691, 2.375, 24.102], [8.05, 4.269, 15.238], [6.801, 10.1, 16.751], [6.945, 1.081, 24.476], [2.672, 9.096, 18.069], [10.075, 2.358, 15.915], [8.106, 5.569, 16.861], [5.754, 8.844, 19.244], [1.966, 3.047, 20.34], [5.451, 8.925, 15.367], [1.972, 7.372, 16.235], [9.108, 6.517, 11.11], [8.461, 3.248, 17.814], [0.26, 5.984, 12.787], [9.456, 7.398, 20.482], [2.099, 6.528, 11.597], [6.181, 4.632, 13.29], [1.682, 4.74, 15.651], [9.462, 5.668, 18.418], [4.601, 7.805, 17.059], [7.199, 2.206, 19.817], [4.12, 3.629, 14.9], [10.068, 6.112, 15.974], [1.159, 0.713, 18.385], [1.758, 10.226, 16.359]]}, "run_times": ["melt and quench of 2 cells with the learned potential PET-MAD, 64 runs (162 atoms): 1,998 to 7,492 s each on 4 vCPUs (AMD EPYC, Intel Xeon).", "r²SCAN relaxation, 128 runs (162 atoms): 122 to 1,138 s each on 16 vCPUs (AMD EPYC, Intel Xeon).", "HSE06 single point, 4 runs (162 atoms): 464 to 1,174 s each on 16 vCPUs (AMD EPYC, Intel Xeon)."]}